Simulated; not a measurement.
{"formula": "C18H15ClN4O2", "space_group": "P-1", "property": "orbital make-up of the electronic states", "method": {"name": "r²SCAN+rVV10, with Löwdin's projections of the states", "program": "our DFT code", "known_error": "In our tests on 61 crystals, our DFT code and VASP agreed within 0.05 eV on a centre and 1 point on a share nine times in ten, but another choice of orbitals often changes a share by 10 to 60% of itself, and typically moves a centre by 0.1 eV, or by 0.3 for an early metal's d and 0.7 for a metal's p."}, "notes": ["Our DFT code projects the states on free atoms' orbitals, made orthogonal by Löwdin's method, and our own script averages over energy, so counts and shares are approximate.", "A shell's centre is the mean energy of the middle 80% of its filled states, over all its element's atoms, and its marks are the means around their 10% and 90% points. Its count includes its share of the bonds, so a formally empty shell has one too.", "Energies are from the valence-band top, and states are counted down to −12 eV. A shell may have gaps between its marks, so its centre is a mean and needn't be a level. Weight in a distant band can pull a mark far out, and the centre too.", "The shares of the highest filled and the lowest empty state are means over any states that are degenerate with them. Those within 0.3 eV can differ, since a flatter band nearby can outweigh that state.", "The rest of the states lies in shells that aren't named, such as most elements' outer s, or in no orbital, as between the atoms."], "caution": "Some of these results are doubtful; see the notes after them.", "structure": {"cell": {"a": 7.535, "b": 7.727, "c": 13.82, "alpha": 79.3, "beta": 81.19, "gamma": 79.07}, "sites": [["C", "2i", 0.0185, 0.1719, 0.251], ["C", "2i", 0.0518, 0.3229, 0.1803], ["C", "2i", 0.0541, 0.5078, 0.8058], ["C", "2i", 0.1179, 0.8085, 0.6647], ["C", "2i", 0.1195, 0.1995, 0.866], ["C", "2i", 0.1258, 0.0073, 0.2353], ["C", "2i", 0.1876, 0.4898, 0.723], ["C", "2i", 0.1963, 0.2834, 0.4903], ["C", "2i", 0.2168, 0.6435, 0.6528], ["C", "2i", 0.2234, 0.4375, 0.4266], ["C", "2i", 0.2528, 0.1735, 0.7862], ["C", "2i", 0.2537, 0.0021, 0.1531], ["C", "2i", 0.2732, 0.1156, 0.4634], ["C", "2i", 0.2738, 0.1605, 0.0868], ["C", "2i", 0.2868, 0.3177, 0.7152], ["C", "2i", 0.3262, 0.4296, 0.3328], ["C", "2i", 0.382, 0.109, 0.3719], ["C", "2i", 0.4089, 0.2631, 0.3067], ["H", "2i", 0.074, 0.625, 0.0671], ["H", "2i", 0.0859, 0.0919, 0.9241], ["H", "2i", 0.1083, 0.8879, 0.2883], ["H", "2i", 0.1148, 0.2878, 0.5617], ["H", "2i", 0.1663, 0.5679, 0.4462], ["H", "2i", 0.3201, 0.6314, 0.5896], ["H", "2i", 0.3255, 0.0395, 0.7829], ["H", "2i", 0.3391, 0.8782, 0.1385], ["H", "2i", 0.3731, 0.1586, 0.0212], ["H", "2i", 0.3906, 0.3019, 0.6524], ["H", "2i", 0.4158, 0.5701, 0.207], ["H", "2i", 0.3976, 0.5176, 0.915], ["H", "2i", 0.4409, 0.9787, 0.3529], ["H", "2i", 0.4432, 0.6356, 0.0526], ["H", "2i", 0.4899, 0.2573, 0.2349], ["O", "2i", 0.3396, 0.5841, 0.2734], ["O", "2i", 0.4745, 0.4081, 0.8961], ["N", "2i", 0.0265, 0.3616, 0.8733], ["N", "2i", 0.1431, 0.9684, 0.6023], ["N", "2i", 0.1768, 0.3176, 0.0996], ["N", "2i", 0.2467, 0.9535, 0.5219], ["Cl", "2i", 0.2581, 0.7616, 0.9495]], "relaxed_in": "r²SCAN+rVV10", "starting_structure": "a measured one from the Crystallography Open Database"}, "values": {"filled_shells": {"C 2p": {"electrons_per_atom": 2.7, "centre_eV": -5.42, "lower_mark_eV": -9.9, "upper_mark_eV": -1.5}, "H 1s": {"electrons_per_atom": 0.6, "centre_eV": -6.54, "lower_mark_eV": -10.2, "upper_mark_eV": -3.8}, "O 2p": {"electrons_per_atom": 4.8, "centre_eV": -4.77, "lower_mark_eV": -8.7, "upper_mark_eV": -1.9}, "N 2p": {"electrons_per_atom": 3.3, "centre_eV": -4.92, "lower_mark_eV": -10.0, "upper_mark_eV": -0.6}, "Cl 3p": {"electrons_per_atom": 5.7, "centre_eV": -1.38, "lower_mark_eV": -2.0, "upper_mark_eV": -1.1}}, "shares_within_0.3_eV_of_the_valence_band_top_percent": {"N 2p": 42, "C 2p": 40, "O 2p": 6, "H 1s": 1, "the rest": 11}, "shares_within_0.3_eV_of_the_conduction_band_bottom_percent": {"C 2p": 62, "N 2p": 33, "O 2p": 3, "the rest": 2}, "shares_of_the_highest_filled_state_percent": {"C 2p": 75, "N 2p": 14, "O 2p": 9, "the rest": 2}, "shares_of_the_lowest_empty_state_percent": {"C 2p": 63, "N 2p": 31, "O 2p": 3, "the rest": 2}}, "ground_state": {"method": "r²SCAN+rVV10", "program": "our DFT code", "energy_above_hull_meV_per_atom": 236, "magnetic_order": "none"}, "notes_on_the_results": {"notes": ["What a shell has below the lowest energy that is counted, as in the 2s bands of N, O and F, is left out, so its count can be short. That limit may run through a band here, so the marks and centres of H 1s may depend on it.", "The remaining notes are on the crystal's structure and ground state.", "In our tests on crystals of molecules, so narrow a gap in r²SCAN+rVV10 was typically 25 to 40% narrower than HSE06's, which may itself be too narrow."]}, "run_times": {"this_property": ["Our DFT code, r²SCAN+rVV10 single point with density of states (80 atoms, 48 k-points, 320-point k-mesh for the density of states): 8.1 min on 16 vCPUs (Intel Xeon)."]}}